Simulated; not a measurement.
{"formula": "SrCaNF", "space_group": "R3m", "property": "point defect", "of": {"defect": "O on N's site"}, "method": {"name": "r²SCAN supercell at one k-point, searched from several starting structures in PBEsol, corrected for its size, and set against HSE06's band edges", "program": "VASP 6.6.1, with our DFT code for the band edges and the permittivity, and pydefect 0.10.1 for the correction"}, "notes": ["Charges from +1 to −1 were calculated, in a supercell of 48 atoms whose images lie 9.6 Å apart. There, at one mean-value k-point, away from Γ, VASP relaxed ten defect structures with PBEsol, and then, with r²SCAN, the best at each charge that the defect held. A relaxation stops, often at its first step in the second functional, once it is predicted to gain under 4 meV more in the first or 8 meV in the second, and that gain is counted. One that runs out of steps may have up to 50 meV left. The size correction (after Kumagai and Oba) uses a static permittivity of 12 to 22 by axis.", "Only the nearest neighbours are listed, so longer bonds may be left out.", "The remaining notes are on the crystal's structure and ground state.", "The gap in r²SCAN is typically 20 to 30% too narrow, by our tests."], "caution": "Some of these results are doubtful; see the notes after them.", "structure": {"cell": {"a": 3.644, "c": 17.791}, "sites": [["Sr", "3a", 0, 0, 0], ["Ca", "3a", 0, 0, 0.4805], ["N", "3a", 0, 0, 0.7462], ["F", "3a", 0, 0, 0.2378]], "relaxed_in": "r²SCAN", "starting_structure": "a calculated one from the Open Quantum Materials Database"}, "values": {"stable_charges": null, "transition_levels": null, "formation_energy_with_fermi_level_at_valence_band_top_eV": null, "formation_energy_with_fermi_level_in_mid_gap_eV": null}, "ground_state": {"method": "r²SCAN", "program": "our DFT code", "energy_above_hull_meV_per_atom": 21, "magnetic_order": "none"}, "notes_on_the_results": {"notes": ["The band edges are HSE06's, by our DFT code, 2.9 eV apart. Aligned by the mean electrostatic potential, HSE06's valence-band top lies 0.52 eV below r²SCAN's, and its conduction-band bottom 0.12 eV above r²SCAN's, whose gap is 2.21 eV with the supercell's settings. Unless it is said below, a deep level stays put while those edges move, so its depth changes by that edge's shift.", "The defect's levels aren't settled, since at a charge of −1 the whole cell rearranged. Started from the same rearrangement, the perfect supercell gains nothing that matters in PBEsol, so the rearrangement is the defect's own, and reaches too far for this cell.", "The study goes on without counting those runs of the defect, so none of the numbers below is settled. That leaves no calculated state at a charge of −1, though one there may be stable. It may lie far lower, so any formation energy below may be far too high, and any charge beyond those that were calculated is a guess. As the Fermi level rises through the gap, the defect's charge goes from +1 to 0. (+1/0) isn't settled: at a charge of 0, the search for a trapped electron found only one that has at most a quarter of its orbital on any one atom, and whose depth this method can't give. Such a carrier can still be a small polaron that one atom shares with its neighbours. By r²SCAN or r²SCAN+rVV10, with the self-interaction taken out, most that we examined had over two thirds of their orbital on seven atoms. It isn't known whether the defect can turn negative.", "At a charge of +1, it has 3 Ca at 2.47 Å and 3 Sr at 2.56 Å, where N had 3 Ca at 2.42 Å and 3 Sr at 2.54 Å.", "Formation energy, not settled: −0.05 eV with the Fermi level in mid-gap (−1.47 eV at the valence-band top and 1.36 eV or less at the conduction-band bottom), under the conditions of growth that favour the defect most, with chemical potentials, counted from the elements at 0 K, of −5.81 eV for O and −1.56 eV for N, in equilibrium with solid Ca₂NF from the Materials Project, solid Sr₂NF (structure by analogy), solid CaO from the Materials Project, solid SrF₂ from the Materials Project and solid Sr₂N from the Materials Project. Where the energy is below zero, the defect would form until it had moved the Fermi level. These energies put the crystal 21 meV per atom above its competing phases of other formulas, which is within the functional's error, so it is taken as level with them, which narrows the chemical potentials' range or fixes them.", "At a charge of −1 at least one starting structure didn't settle, or rearranged the whole cell, and is left out. At a charge of −1 the extra electrons spread widely from each of the search's usual starting structures that settled in PBEsol, whose conduction band lies too low. So four distorted starting structures were relaxed again at a k-point where that band lies 0.29 eV higher. The lowest structure that kept those electrons localised is the best at that charge back at the usual k-point, but its distortion reaches too far for this cell. A DX centre isn't ruled out.", "These further numbers aren't settled. A state at a charge of −1 isn't counted, since the whole cell rearranged. A state at a charge of 0 isn't counted, since a carrier might trap itself more deeply. If they are counted, then by r²SCAN's own states, at +1, 0 and −1, (+1/−1) lies 0.14 eV below the conduction-band bottom, and the metastable (+1/0) lies 0.09 eV below the conduction-band bottom. At a charge of 0 the search for a trapped electron found one that is bound by 0.41 eV, but only 16% of it lies on its leading atom. The distortion that traps the electron costs 1.01 eV, so that its light would peak at 1.44 eV."], "on_the_method": {"known_error": "Twenty donors' levels were 0.15 eV from measured ones on average, but the seven deeper than 0.1 eV were 0.4 off and the worst 1.4; formation energies were 0.5 eV off for Schottky and Frenkel pairs, nearly all in halides, and a like calculation of neutral oxygen vacancies was 0.8 eV off."}}, "run_times": {"this_property": ["Our DFT code, r²SCAN single point (4 atoms, 196 k-points): 6 s on 4 vCPUs (Intel Xeon).", "Our DFT code, HSE06 single point with band energies (4 atoms, 196 k-points, bands at 2 k-points): 16 s on 16 vCPUs (AMD EPYC).", "Our DFT code, r²SCAN single point with band energies (4 atoms, 256 k-points, bands at 4 k-points): 6 s on 4 vCPUs (Intel Xeon).", "Our DFT code, r²SCAN DFPT Γ-point phonons, permittivity and Born charges with their ground state (4 atoms, 242 k-points, further k-points of its own for the field's response): 27 s on 4 vCPUs (Intel Xeon).", "pydefect, finite-size charge corrections, 14 runs: 1 to 2 s each on 4 vCPUs, summing to 20 s.", "Its runs, timed or not, include those on the perfect crystal, and any on an element, but not those behind its hull of competing phases."]}}